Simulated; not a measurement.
{"series": "A free film of a compound in the phase polar orthorhombic (Pca2₁) with (001) faces, 6 layers of cations thick, in a 1×2 cell, at its crystal's own lattice, with 2 × (OH⁻ added on the polarisation's positive face and H⁺ added on its negative one) in the cell, doped with 1 × (2 Gd for the host's cation and 1 O vacancy) in the cell", "what_changes": "the compound", "about": "These values are gathered from the members' own records, and the series may have further members that aren't given here. A pair of members is compared in the methods that have both. The methods disagree on it if two put it in opposite orders, each by more than any stated margin, and it's otherwise too close to tell if one is within that margin. Signs are counted likewise. A percentage is null where the mean size is within the margin. Agreement between methods doesn't show that they're right.", "quantities": [{"quantity": "the segregation energy from the middle to the top layer, in eV for each atom of the first-named dopant", "methods_and_checks": ["Single points, in VASP unless another code is named, on r²SCAN+rVV10 structures that the learned potential PET-MAD searched, at 0 K with static nuclei. One-shot HSE06 is HSE06's energy and levels on r²SCAN+rVV10's orbitals, without self-consistency. Each member is in the lowest form that was found to keep its phase and its dopants' depth, and their sites in those needn't be alike. r²SCAN+rVV10's segregation energies, against 4 estimated from annealed surfaces (Y in ZrO2 and Al2O3, Ca in MgO and Mg in Al2O3): 143% off on average (our mark is 50%), and 3 are too large in size; 4 of 4 have the right sign. This missed our marks. Their trends across dopants, and the solution energies, are unchecked. A search with twice the effort, from another seed, found a lower form, by over 0.05 eV a cell, in 3 of 35 of the dopants' depths that keep their phase. The largest gain was 1.05 eV a cell, or 70% of their mean solution energy."], "members": [{"member": "HfO2", "note": "Its record lists doubts. With the dopants in the middle, the bonds of a face's layer change by 0.49 Å, though the film passes our mark, so the values that count from it include that rearrangement. Its top is the polarisation's negative face.", "r²SCAN+rVV10": -0.446, "r²SCAN": -0.379, "PBEsol": -0.358, "LDA": -0.457, "one-shot HSE06": -0.331}, {"member": "ZrO2", "note": "Its record lists doubts. With the dopants in the middle, the bonds of a face's layer change by 0.49 Å, though the film passes our mark, so the values that count from it include that rearrangement. Its top is the polarisation's negative face.", "r²SCAN+rVV10": -0.301, "r²SCAN": -0.25, "PBEsol": -0.234, "LDA": -0.302, "one-shot HSE06": -0.233}, {"member": "Hf0.5Zr0.5O2", "note": "Its record lists doubts. With the dopants in the middle, the bonds of a face's layer change by 0.48 Å, though the film passes our mark, so the values that count from it include that rearrangement. Its top is the polarisation's negative face.", "r²SCAN+rVV10": -0.391, "r²SCAN": -0.33, "PBEsol": -0.301, "LDA": -0.366, "one-shot HSE06": -0.305}], "agreement": {"margin": 0.03, "all methods": {"on_each_member's_sign": {"agree": 3, "disagree": 0}, "on_each_pair's_order": {"agree": 2, "disagree": 0, "too_close_to_tell": 1}}, "r²SCAN against r²SCAN+rVV10": {"on_each_member's_sign": {"agree": 3, "disagree": 0}, "on_each_pair's_order": {"agree": 3, "disagree": 0}, "mean_difference": 0.0597, "mean_absolute_difference_as_percent_of_the_mean_size": 15.7, "mean_absolute_difference_in_changes_between_members_as_percent_of_their_mean_size": 11.0}, "PBEsol against r²SCAN+rVV10": {"on_each_member's_sign": {"agree": 3, "disagree": 0}, "on_each_pair's_order": {"agree": 3, "disagree": 0}, "mean_difference": 0.0817, "mean_absolute_difference_as_percent_of_the_mean_size": 21.5, "mean_absolute_difference_in_changes_between_members_as_percent_of_their_mean_size": 15.9}, "LDA against r²SCAN+rVV10": {"on_each_member's_sign": {"agree": 3, "disagree": 0}, "on_each_pair's_order": {"agree": 3, "disagree": 0}, "mean_difference": 0.00433, "mean_absolute_difference_as_percent_of_the_mean_size": 3.3, "mean_absolute_difference_in_changes_between_members_as_percent_of_their_mean_size": 24.8}, "one-shot HSE06 against r²SCAN+rVV10": {"on_each_member's_sign": {"agree": 3, "disagree": 0}, "on_each_pair's_order": {"agree": 2, "disagree": 0, "too_close_to_tell": 1}, "mean_difference": 0.0897, "mean_absolute_difference_as_percent_of_the_mean_size": 23.6, "mean_absolute_difference_in_changes_between_members_as_percent_of_their_mean_size": 32.4}}}, {"quantity": "the segregation energy from the middle to the bottom layer, in eV for each atom of the first-named dopant", "methods_and_checks": ["Single points, in VASP unless another code is named, on r²SCAN+rVV10 structures that the learned potential PET-MAD searched, at 0 K with static nuclei. One-shot HSE06 is HSE06's energy and levels on r²SCAN+rVV10's orbitals, without self-consistency. Each member is in the lowest form that was found to keep its phase and its dopants' depth, and their sites in those needn't be alike. r²SCAN+rVV10's segregation energies, against 4 estimated from annealed surfaces (Y in ZrO2 and Al2O3, Ca in MgO and Mg in Al2O3): 143% off on average (our mark is 50%), and 3 are too large in size; 4 of 4 have the right sign. This missed our marks. Their trends across dopants, and the solution energies, are unchecked. A search with twice the effort, from another seed, found a lower form, by over 0.05 eV a cell, in 3 of 35 of the dopants' depths that keep their phase. The largest gain was 1.05 eV a cell, or 70% of their mean solution energy."], "members": [{"member": "HfO2", "note": "Its record lists doubts. With the dopants in the middle, the bonds of a face's layer change by 0.49 Å, though the film passes our mark, so the values that count from it include that rearrangement. Its top is the polarisation's negative face.", "r²SCAN+rVV10": -0.315, "r²SCAN": -0.275, "PBEsol": -0.199, "LDA": -0.194, "one-shot HSE06": -0.199}, {"member": "ZrO2", "note": "Its record lists doubts. With the dopants in the middle, the bonds of a face's layer change by 0.49 Å, though the film passes our mark, so the values that count from it include that rearrangement. Its top is the polarisation's negative face.", "r²SCAN+rVV10": -0.244, "r²SCAN": -0.217, "PBEsol": -0.15, "LDA": -0.152, "one-shot HSE06": -0.161}, {"member": "Hf0.5Zr0.5O2", "note": "Its record lists doubts. With the dopants in the middle, the bonds of a face's layer change by 0.48 Å, though the film passes our mark, so the values that count from it include that rearrangement. Its top is the polarisation's negative face.", "r²SCAN+rVV10": -0.322, "r²SCAN": -0.285, "PBEsol": -0.222, "LDA": -0.228, "one-shot HSE06": -0.219}], "agreement": {"margin": 0.03, "all methods": {"on_each_member's_sign": {"agree": 3, "disagree": 0}, "on_each_pair's_order": {"agree": 2, "disagree": 0, "too_close_to_tell": 1}}, "r²SCAN against r²SCAN+rVV10": {"on_each_member's_sign": {"agree": 3, "disagree": 0}, "on_each_pair's_order": {"agree": 2, "disagree": 0, "too_close_to_tell": 1}, "mean_difference": 0.0347, "mean_absolute_difference_as_percent_of_the_mean_size": 11.8, "mean_absolute_difference_in_changes_between_members_as_percent_of_their_mean_size": 16.7}, "PBEsol against r²SCAN+rVV10": {"on_each_member's_sign": {"agree": 3, "disagree": 0}, "on_each_pair's_order": {"agree": 2, "disagree": 0, "too_close_to_tell": 1}, "mean_difference": 0.103, "mean_absolute_difference_as_percent_of_the_mean_size": 35.2, "mean_absolute_difference_in_changes_between_members_as_percent_of_their_mean_size": 28.2}, "LDA against r²SCAN+rVV10": {"on_each_member's_sign": {"agree": 3, "disagree": 0}, "on_each_pair's_order": {"agree": 2, "disagree": 0, "too_close_to_tell": 1}, "mean_difference": 0.102, "mean_absolute_difference_as_percent_of_the_mean_size": 34.8, "mean_absolute_difference_in_changes_between_members_as_percent_of_their_mean_size": 37.2}, "one-shot HSE06 against r²SCAN+rVV10": {"on_each_member's_sign": {"agree": 3, "disagree": 0}, "on_each_pair's_order": {"agree": 2, "disagree": 0, "too_close_to_tell": 1}, "mean_difference": 0.101, "mean_absolute_difference_as_percent_of_the_mean_size": 34.3, "mean_absolute_difference_in_changes_between_members_as_percent_of_their_mean_size": 42.3}}}, {"quantity": "the solution energy in the middle, against the dopants' and the host's own compounds, in eV for each atom of the first-named dopant", "methods_and_checks": ["Single points, in VASP unless another code is named, on r²SCAN+rVV10 structures that the learned potential PET-MAD searched, at 0 K with static nuclei. One-shot HSE06 is HSE06's energy and levels on r²SCAN+rVV10's orbitals, without self-consistency. Each member is in the lowest form that was found to keep its phase and its dopants' depth, and their sites in those needn't be alike. r²SCAN+rVV10's segregation energies, against 4 estimated from annealed surfaces (Y in ZrO2 and Al2O3, Ca in MgO and Mg in Al2O3): 143% off on average (our mark is 50%), and 3 are too large in size; 4 of 4 have the right sign. This missed our marks. Their trends across dopants, and the solution energies, are unchecked. A search with twice the effort, from another seed, found a lower form, by over 0.05 eV a cell, in 3 of 35 of the dopants' depths that keep their phase. The largest gain was 1.05 eV a cell, or 70% of their mean solution energy."], "members": [{"member": "HfO2", "note": "Its record lists doubts. With the dopants in the middle, the bonds of a face's layer change by 0.49 Å, though the film passes our mark, so the values that count from it include that rearrangement. Its top is the polarisation's negative face.", "r²SCAN+rVV10": -0.106, "r²SCAN": -0.125, "PBEsol": -0.164, "LDA": -0.197, "one-shot HSE06": -0.163}, {"member": "ZrO2", "note": "Its record lists doubts. With the dopants in the middle, the bonds of a face's layer change by 0.49 Å, though the film passes our mark, so the values that count from it include that rearrangement. Its top is the polarisation's negative face.", "r²SCAN+rVV10": -0.081, "r²SCAN": -0.098, "PBEsol": -0.153, "LDA": -0.172, "one-shot HSE06": -0.15}, {"member": "Hf0.5Zr0.5O2", "note": "Its record lists doubts. With the dopants in the middle, the bonds of a face's layer change by 0.48 Å, though the film passes our mark, so the values that count from it include that rearrangement. Its top is the polarisation's negative face.", "r²SCAN+rVV10": -0.071, "r²SCAN": -0.087, "PBEsol": -0.132, "LDA": -0.158, "one-shot HSE06": -0.128}], "agreement": {"margin": 0.03, "all methods": {"on_each_member's_sign": {"agree": 3, "disagree": 0}, "on_each_pair's_order": {"agree": 1, "disagree": 0, "too_close_to_tell": 2}}, "r²SCAN against r²SCAN+rVV10": {"on_each_member's_sign": {"agree": 3, "disagree": 0}, "on_each_pair's_order": {"agree": 1, "disagree": 0, "too_close_to_tell": 2}, "mean_difference": -0.0173, "mean_absolute_difference_as_percent_of_the_mean_size": 20.2, "mean_absolute_difference_in_changes_between_members_as_percent_of_their_mean_size": null}, "PBEsol against r²SCAN+rVV10": {"on_each_member's_sign": {"agree": 3, "disagree": 0}, "on_each_pair's_order": {"agree": 1, "disagree": 0, "too_close_to_tell": 2}, "mean_difference": -0.0637, "mean_absolute_difference_as_percent_of_the_mean_size": 74.0, "mean_absolute_difference_in_changes_between_members_as_percent_of_their_mean_size": null}, "LDA against r²SCAN+rVV10": {"on_each_member's_sign": {"agree": 3, "disagree": 0}, "on_each_pair's_order": {"agree": 1, "disagree": 0, "too_close_to_tell": 2}, "mean_difference": -0.0897, "mean_absolute_difference_as_percent_of_the_mean_size": 104.3, "mean_absolute_difference_in_changes_between_members_as_percent_of_their_mean_size": null}, "one-shot HSE06 against r²SCAN+rVV10": {"on_each_member's_sign": {"agree": 3, "disagree": 0}, "on_each_pair's_order": {"agree": 1, "disagree": 0, "too_close_to_tell": 2}, "mean_difference": -0.061, "mean_absolute_difference_as_percent_of_the_mean_size": 70.9, "mean_absolute_difference_in_changes_between_members_as_percent_of_their_mean_size": null}}}, {"quantity": "the solution energy in the top layer, against the dopants' and the host's own compounds, in eV for each atom of the first-named dopant", "methods_and_checks": ["Single points, in VASP unless another code is named, on r²SCAN+rVV10 structures that the learned potential PET-MAD searched, at 0 K with static nuclei. One-shot HSE06 is HSE06's energy and levels on r²SCAN+rVV10's orbitals, without self-consistency. Each member is in the lowest form that was found to keep its phase and its dopants' depth, and their sites in those needn't be alike. r²SCAN+rVV10's segregation energies, against 4 estimated from annealed surfaces (Y in ZrO2 and Al2O3, Ca in MgO and Mg in Al2O3): 143% off on average (our mark is 50%), and 3 are too large in size; 4 of 4 have the right sign. This missed our marks. Their trends across dopants, and the solution energies, are unchecked. A search with twice the effort, from another seed, found a lower form, by over 0.05 eV a cell, in 3 of 35 of the dopants' depths that keep their phase. The largest gain was 1.05 eV a cell, or 70% of their mean solution energy."], "members": [{"member": "HfO2", "note": "Its record lists doubts. With the dopants in the middle, the bonds of a face's layer change by 0.49 Å, though the film passes our mark, so the values that count from it include that rearrangement. Its top is the polarisation's negative face.", "r²SCAN+rVV10": -0.552, "r²SCAN": -0.504, "PBEsol": -0.522, "LDA": -0.654, "one-shot HSE06": -0.494}, {"member": "ZrO2", "note": "Its record lists doubts. With the dopants in the middle, the bonds of a face's layer change by 0.49 Å, though the film passes our mark, so the values that count from it include that rearrangement. Its top is the polarisation's negative face.", "r²SCAN+rVV10": -0.381, "r²SCAN": -0.349, "PBEsol": -0.387, "LDA": -0.474, "one-shot HSE06": -0.383}, {"member": "Hf0.5Zr0.5O2", "note": "Its record lists doubts. With the dopants in the middle, the bonds of a face's layer change by 0.48 Å, though the film passes our mark, so the values that count from it include that rearrangement. Its top is the polarisation's negative face.", "r²SCAN+rVV10": -0.462, "r²SCAN": -0.417, "PBEsol": -0.433, "LDA": -0.524, "one-shot HSE06": -0.434}], "agreement": {"margin": 0.03, "all methods": {"on_each_member's_sign": {"agree": 3, "disagree": 0}, "on_each_pair's_order": {"agree": 3, "disagree": 0}}, "r²SCAN against r²SCAN+rVV10": {"on_each_member's_sign": {"agree": 3, "disagree": 0}, "on_each_pair's_order": {"agree": 3, "disagree": 0}, "mean_difference": 0.0417, "mean_absolute_difference_as_percent_of_the_mean_size": 9.0, "mean_absolute_difference_in_changes_between_members_as_percent_of_their_mean_size": 9.4}, "PBEsol against r²SCAN+rVV10": {"on_each_member's_sign": {"agree": 3, "disagree": 0}, "on_each_pair's_order": {"agree": 3, "disagree": 0}, "mean_difference": 0.0177, "mean_absolute_difference_as_percent_of_the_mean_size": 4.7, "mean_absolute_difference_in_changes_between_members_as_percent_of_their_mean_size": 21.1}, "LDA against r²SCAN+rVV10": {"on_each_member's_sign": {"agree": 3, "disagree": 0}, "on_each_pair's_order": {"agree": 3, "disagree": 0}, "mean_difference": -0.0857, "mean_absolute_difference_as_percent_of_the_mean_size": 18.4, "mean_absolute_difference_in_changes_between_members_as_percent_of_their_mean_size": 23.4}, "one-shot HSE06 against r²SCAN+rVV10": {"on_each_member's_sign": {"agree": 3, "disagree": 0}, "on_each_pair's_order": {"agree": 3, "disagree": 0}, "mean_difference": 0.028, "mean_absolute_difference_as_percent_of_the_mean_size": 6.3, "mean_absolute_difference_in_changes_between_members_as_percent_of_their_mean_size": 35.1}}}, {"quantity": "the change in the top's vacuum level over the bottom's, with the dopants in the top layer, in eV", "methods_and_checks": ["Single points, in VASP unless another code is named, on r²SCAN+rVV10 structures that the learned potential PET-MAD searched, at 0 K with static nuclei. One-shot HSE06 is HSE06's energy and levels on r²SCAN+rVV10's orbitals, without self-consistency. Each member is in the lowest form that was found to keep its phase and its dopants' depth, and their sites in those needn't be alike. It hasn't been checked against measurements. A search with twice the effort, from another seed, found a lower form, by over 0.05 eV a cell, in 3 of 35 of the dopants' depths that keep their phase. The largest gain was 1.05 eV a cell, or 70% of their mean solution energy. With hydrogen on the faces, the levels depend on which of several nearly tied arrangements is lowest. In 33 of our first 94 watered films with several forms, those within 0.1 eV of each other differed by over 0.5 eV in the vacuum's step, and by up to 1.9 eV, or 30% of an ionisation energy. A doped film often has several nearly tied forms, and which is lowest can change the vacuum's step by 1 eV, or as much as its whole size."], "members": [{"member": "HfO2", "note": "Its record lists doubts. With the dopants in the middle, the bonds of a face's layer change by 0.49 Å, though the film passes our mark, so the values that count from it include that rearrangement. Its top is the polarisation's negative face.", "r²SCAN+rVV10": 0.84, "r²SCAN": 0.83, "PBEsol": 0.82, "LDA": 0.84}, {"member": "ZrO2", "note": "Its record lists doubts. With the dopants in the middle, the bonds of a face's layer change by 0.49 Å, though the film passes our mark, so the values that count from it include that rearrangement. Its top is the polarisation's negative face.", "r²SCAN+rVV10": 0.82, "r²SCAN": 0.82, "PBEsol": 0.8, "LDA": 0.83}, {"member": "Hf0.5Zr0.5O2", "note": "Its record lists doubts. With the dopants in the middle, the bonds of a face's layer change by 0.48 Å, though the film passes our mark, so the values that count from it include that rearrangement. Its top is the polarisation's negative face.", "r²SCAN+rVV10": 0.44, "r²SCAN": 0.44, "PBEsol": 0.43, "LDA": 0.45}], "agreement": {"margin": 0.05, "all methods": {"on_each_member's_sign": {"agree": 3, "disagree": 0}, "on_each_pair's_order": {"agree": 2, "disagree": 0, "too_close_to_tell": 1}}, "r²SCAN against r²SCAN+rVV10": {"on_each_member's_sign": {"agree": 3, "disagree": 0}, "on_each_pair's_order": {"agree": 2, "disagree": 0, "too_close_to_tell": 1}, "mean_difference": -0.00333, "mean_absolute_difference_as_percent_of_the_mean_size": 0.5, "mean_absolute_difference_in_changes_between_members_as_percent_of_their_mean_size": 2.5}, "PBEsol against r²SCAN+rVV10": {"on_each_member's_sign": {"agree": 3, "disagree": 0}, "on_each_pair's_order": {"agree": 2, "disagree": 0, "too_close_to_tell": 1}, "mean_difference": -0.0167, "mean_absolute_difference_as_percent_of_the_mean_size": 2.4, "mean_absolute_difference_in_changes_between_members_as_percent_of_their_mean_size": 2.5}, "LDA against r²SCAN+rVV10": {"on_each_member's_sign": {"agree": 3, "disagree": 0}, "on_each_pair's_order": {"agree": 2, "disagree": 0, "too_close_to_tell": 1}, "mean_difference": 0.00667, "mean_absolute_difference_as_percent_of_the_mean_size": 1.0, "mean_absolute_difference_in_changes_between_members_as_percent_of_their_mean_size": 2.5}}}]}